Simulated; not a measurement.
{"formula": "BiMn7O12", "space_group": "Im-3", "property": "surface energy and work function", "of": {"face": "(1 0 0)", "terminations": ["half a plane of O, with 2 O at 0.11 Å and 4 Mn at 0.55 Å beneath it as cut", "half a plane of O, with BiMn3O4 at 1.31 Å beneath it as cut"]}, "method": {"name": "r²SCAN on a slab", "program": "dft", "known_error": "In our r²SCAN tests on four faces of Fe and Ni, work functions were 0.25 to 1.0 eV too low, and Fe's mean surface energy matched measurement; other magnets' are untested."}, "notes": ["The slab was started in the crystal's magnetic order, and no other was tried at the face.", "The surface stress is rough: in our test on one face of a metal, it went from 0.8 to 1.9 N/m with the mesh and the thickness.", "The moments are sizes, for each element's outermost atoms, however deep those lie. Each is within a sphere whose radius is about 0.4 of its atom's shortest bond, so a change in that bond at the face changes the value by that alone.", "The cut leaves half of one plane on each side, and a face that ends in a whole plane can have very different values.", "The cut breaks 16.2 Mn–O (1.93 to 1.99 Å) and 5.4 Bi–O (2.65 Å) bonds per nm², for the two new faces together.", "The slab's two sides differ, so its energy and stress are their means, and any pair of numbers is in the order of the terminations.", "The slab's atoms weren't shaken in DFT, so any distortion that orders the orbitals at the face may have been missed. In our tests with a U on six faces whose ions have a choice of orbitals, shaking lowered two surface energies, by 12 and 23%.", "The slab is bare and stoichiometric. A learned potential (PET-OMat) chose its cut and starting positions, from which r²SCAN relaxed it, with its middle held. A reconstruction may have been missed, and no other thickness was tried.", "The values leave out spin–orbit coupling.", "The remaining notes are on the crystal's structure and ground state.", "Without a U, r²SCAN can turn an insulating oxide or halide with moments into a metal.", "r²SCAN can give a metal moments that are too large, or that the real one lacks, and can choose the wrong order.", "r²SCAN's large moments on Mn made several metals' volumes over 5% too large in our tests."], "caution": "Some of these results are doubtful; see the notes after them.", "structure": {"cell": {"a": 7.443}, "sites": [["Bi", "2a", 0, 0, 0], ["Mn", "6b", 0, 0.5, 0.5], ["Mn", "8c", 0.25, 0.25, 0.25], ["O", "24g", 0, 0.1757, 0.3091]], "relaxed_in": "r²SCAN", "starting_structure": "a calculated one from the Materials Project", "slab": {"atoms": 60, "thickness_A": 11.2, "surface_cell": {"a": 7.44, "b": 7.44, "gamma": 90.0}}}, "values": {"mean_surface_energy_J_per_m2": 1.23, "work_function_eV": [4.63, 4.56], "mean_tensile_surface_stress_averaged_over_directions_N_per_m": 2.2, "outer_atoms_move_out_from_slab_middle_A": [{"O": 0.05}, {"O": 0.14}], "moment_within_spheres_of_topmost_atoms_μB": [{"Mn": {"least": 3.15, "greatest": 3.65}}, {"Mn": {"least": 3.28, "greatest": 3.69}}], "their_moment_within_spheres_in_the_crystal_μB": [{"Mn": 3.39}, {"Mn": 3.4}]}, "ground_state": {"method": "r²SCAN", "program": "dft", "energy_above_hull_meV_per_atom": 32, "magnetic_order": "ferromagnetic"}, "notes_on_the_results": {"notes": ["Relaxing forms new Mn–O bonds of 1.91 Å in place of severed ones.", "In r²SCAN+U (U = 1.7 eV on Mn) the crystal is a metal. Here it's relaxed and cut without the U, which our slabs keep only for closed shells, or for magnets with a clear gap. The slab's d or f electrons may still have settled in other orbitals than the crystal's, which isn't checked directly.", "Another cut of this face gives 1.23 J/m², as the mean of its two sides.", "The remaining notes are on the crystal's structure and ground state.", "The crystal's relaxation began in space group C2/m with 20 atoms in the primitive cell, and ended within 0.03 Å of the higher symmetry of space group Im-3."]}, "run_times": {"this_property": ["The learned potential PET-OMat, first guess at the structure, which DFT may not use (20 atoms): 8 s on 4 vCPUs (Intel Xeon).", "The learned potential PET-OMat, screening and relaxations of candidate slabs, 4 runs: from 2.0 min (at most 96 atoms, 1 face) to 4.5 min (at most 145 atoms, 5 faces) on 16 vCPUs (AMD EPYC), summing to 12 min.", "r²SCAN relaxation in a fixed cell, 4 runs (spin-polarised, cell with vacuum): from 2.4 min (40 atoms, 36 k-points, 6 steps) to 5.7 min (80 atoms, 24 k-points, 7 steps) on 16 vCPUs (AMD EPYC), summing to 15 min.", "r²SCAN single point, 7 runs (spin-polarised): from 2.3 min (20 atoms, 1,053 k-points) to 9.4 min (80 atoms, 54 k-points, cell with vacuum) on 16 vCPUs (AMD EPYC), summing to 30 min.", "Together these used 15 vCPU-hours.", "These runs were for 4 cuts of its faces together."]}}